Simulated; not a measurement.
{"formula": "Li8PbO6", "space_group": "R-3", "property": "Bader charges", "method": {"name": "r²SCAN, with Bader's analysis of the density", "program": "our DFT code", "known_error": "In our tests on over 100 crystals, our DFT code's and VASP's mean charges of an element differed by 0.01 e in the median, and by about 0.3 e at most, in perchlorates, where our DFT code's match a calculation with all the electrons."}, "notes": ["A Bader charge is not an oxidation state: in a salt it's usually smaller, and in an alloy it also counts how the atoms share the space.", "Our own script averages the atoms' charges, and gives any maximum of the density on a bond between two like atoms of a non-metal or metalloid to those atoms.", "The values leave out spin–orbit coupling.", "The remaining notes are on the crystal's structure and ground state.", "The gap in r²SCAN is typically 20 to 30% too narrow, by our tests."], "structure": {"cell": {"a": 5.521, "c": 15.626}, "sites": [["Li", "6c", 0, 0, 0.3491], ["Li", "18f", 0.0199, 0.3712, 0.8787], ["Pb", "3a", 0, 0, 0], ["O", "18f", 0.0083, 0.3559, 0.7507]], "relaxed_in": "r²SCAN", "starting_structure": "a measured one from the Crystallography Open Database"}, "values": {"mean_charges_e": {"Li": 0.88, "Pb": 2.02, "O": -1.51}, "mean_basin_volumes_Å3": {"Li": 2.9, "Pb": 13.7, "O": 16.7}}, "ground_state": {"method": "r²SCAN", "program": "our DFT code", "energy_above_hull_meV_per_atom": 0, "magnetic_order": "none"}, "run_times": {"this_property": ["Our DFT code, r²SCAN single point with Bader charges (15 atoms, 320 k-points): 12 s on 4 vCPUs (AMD EPYC)."]}}